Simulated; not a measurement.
{"formula": "PrAlO3", "space_group": "Pm-3m", "property": "Seebeck coefficient against doping and temperature", "of": {"carriers": "holes"}, "method": {"name": "Boltzmann equation at a constant relaxation time, on r²SCAN's bands with spin–orbit coupling", "program": "VASP 6.6.1 and BoltzTraP2 26.3.1", "known_error": "In our only tests with gaps over 1 eV in r²SCAN, on three oxides and TiCoSb, whose gaps reach 2.2 eV, it fell short of all 14 measured coefficients, typically by a third."}, "notes": ["The bands are VASP's, with its own PAW files, since our DFT code can't give spin–orbit coupling with the PAW files that we made to hold 4f in the core. So their gap without the coupling can differ from the ground state's.", "BoltzTraP2 interpolated the bands from 92 k-points that symmetry leaves distinct, and misses further points near the edges by about 1 meV.", "Each mass is that of one parabolic band with as many holes and the same conductivity or Seebeck coefficient.", "While one sign of carrier conducts, the coefficient depends on how the relaxation time changes with energy, and not on its length. The second set of values has scattering in proportion to the density of states, which in doped crystals missed measurements by more, nearly always falling short, and sometimes had the wrong sign.", "Doping only moves the Fermi level in the static crystal's bands, which is crude at 10²¹ per cm³. Phonon drag and polarons are left out, and whether the crystal can be so doped or so heated isn't calculated.", "The remaining notes are on the crystal's structure and ground state.", "A real form can lie above another if it is made at high pressure or temperature. DFT can also misrank two forms, as r²SCAN puts rutile above anatase, and hcp Co above bcc.", "Pr is calculated as trivalent, with its 4f electrons held in the core, so their moment and levels are left out. Its PAW file is pslibrary's, regenerated with an added f projector that was set by agreement with VASP.", "Pr's filled 4f level can really lie above the anions' bands, and narrow the gap greatly.", "The gap in r²SCAN is usually too narrow, unless a real 4f level lies inside it."], "caution": "Some of these results are doubtful; see the notes after them.", "structure": {"cell": {"a": 3.765}, "sites": [["Pr", "1a", 0, 0, 0], ["Al", "1b", 0.5, 0.5, 0.5], ["O", "3c", 0, 0.5, 0.5]], "relaxed_in": "r²SCAN", "starting_structure": "a calculated one from the Materials Project"}, "values": {"net_doping_per_cm3": [1e+18, 1e+19, 1e+20, 1e+21], "seebeck_coefficient_microvolt_per_K": {"300 K": [642, 444, 252, 97], "600 K": [745, 547, 350, 172], "900 K": [810, 612, 415, 228]}, "seebeck_coefficient_with_scattering_by_density_of_states_microvolt_per_K": {"300 K": [573, 376, 193, 55], "600 K": [675, 477, 282, 110], "900 K": [734, 536, 339, 156]}, "conductivity_over_relaxation_time_1e18_per_ohm_m_s": {"300 K": [0.018, 0.18, 1.8, 18], "600 K": [0.017, 0.17, 1.7, 17], "900 K": [0.016, 0.16, 1.6, 16]}, "fermi_level_below_the_valence_band_top_eV": {"300 K": [-0.12, -0.06, 0.0, 0.11], "600 K": [-0.31, -0.19, -0.07, 0.08], "900 K": [-0.52, -0.34, -0.16, 0.04]}, "conductivity_mass_in_electron_masses": {"300 K": [1.6, 1.6, 1.6, 1.6], "600 K": [1.6, 1.6, 1.6, 1.7], "900 K": [1.7, 1.7, 1.7, 1.8]}, "seebeck_mass_in_electron_masses": {"300 K": [3.2, 3.2, 3.2, 3.5], "600 K": [3.5, 3.5, 3.5, 3.7], "900 K": [3.9, 3.9, 3.9, 4.1]}, "highest_power_factor_over_relaxation_time_1e10_W_per_m_K2_s": {"300 K": 16, "600 K": 50, "900 K": 83}, "doping_at_that_power_factor_per_cm3": {"300 K": 7e+20, "600 K": 1e+21, "900 K": 1e+21}, "seebeck_coefficient_at_that_power_factor_microvolt_per_K": {"300 K": 117, "600 K": 172, "900 K": 228}, "gap_of_these_bands_eV": 3.41}, "ground_state": {"method": "r²SCAN", "program": "our DFT code", "energy_above_hull_meV_per_atom": 12, "magnetic_order_without_4f_moments": "none"}, "notes_on_the_results": {"notes": ["The bands have a gap of 3.41 eV, against a gap of 3.42 eV without spin–orbit coupling. The 4f electrons of Pr are held in the core. That leaves out their moments, which would scatter the carriers, and their levels, which may lie in the gap and trap them.", "Within 0.3 eV of their top, the valence bands have maxima at R (one valley, shared by 2 bands) and at R (one valley, 0.02 eV lower). Valleys with a barrier of under 15 meV between them count as one.", "The highest power factor is sought among the dopings of 10¹⁷ to 10²¹ per cm³ that give the coefficient the carriers' own sign, and leave the Fermi level within 0.5 eV of the gap. At 600 and 900 K it is still rising at one of those limits.", "The remaining notes are on the crystal's structure and ground state.", "The crystal lies 12 meV per atom above another structure of this formula, one from the Materials Project in space group R-3c."]}, "run_times": {"this_property": ["VASP, r²SCAN single point, 2 runs (5 atoms): 14 s (5×5×5 k-mesh, light settings) and 31 s (500 k-points) on 4 vCPUs (Intel Xeon).", "VASP, r²SCAN single point with band energies (5 atoms, 256 k-points, bands at 99 k-points): 48 s on 4 vCPUs (Intel Xeon).", "VASP, r²SCAN+SOC single point with band energies, 3 runs (5 atoms, 256 k-points): from 2.1 min (bands at 17 k-points) to 3.6 min (bands at 75 k-points) on 4 vCPUs (Intel Xeon), summing to 8.7 min.", "BoltzTraP2, band interpolation and Boltzmann transport (5 atoms, 5 bands, 92 irreducible k-points): 6 s on 4 vCPUs (Intel Xeon).", "BoltzTraP2, band interpolation and search for valleys (5 atoms, 5 bands, 92 irreducible k-points): 3 s on 4 vCPUs (Intel Xeon).", "Together these used 42 vCPU-minutes."]}}